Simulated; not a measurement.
{"material": "amorphous Zr₀.₈La₀.₂O₁.₉ on monolayer WSe₂", "family": "amorphous insulators on monolayer channels", "design": {"channel": "WSe2", "host": "Zr", "guest": "La", "share": 0.2, "nitrogen": 0}, "what": "one cell of amorphous Zr₀.₈La₀.₂O₁.₉", "formula": "La6Zr24O57", "method": "Quenched from the melt with the learned potential PET-MAD, which also gave the vibrations, and relaxed with its cell in r²SCAN (our DFT code). The gap with vibrations is from one snapshot, so its difference from the gap at rest is noisy. A gap is at Γ. It passes over one filled level for every 20 anions, and up to as many empty ones that are spread over fewer than ten atoms. The optical permittivity is from r²SCAN in VASP.", "check_against_measurements": {"summary": "This method failed its check, against 20 barriers for holes by photoemission on MoS₂ and WS₂ of one or more layers. A change of insulator was 1.31 eV off (root mean square), where 0.5 was allowed and predicting no change gives 1.28. The values were 1.0 eV off, and the worst, one each of TiO₂ and ZnO, 2.5 eV. Three changes of channel on silica were 0.95 eV off, against 0.57. Six conduction edges by internal photoemission were from 0.4 eV too low to 1.4 eV too high. These figures are from before hydrogen was tethered to the anions in the melt. The channel's gap, which the barrier for electrons subtracts, is unchecked, as are the density, the permittivity and the bonds.", "properties": {}}, "caveats": ["By our own rule, a cell is partly crystallised if its cations' strongest Bragg peak is over half a perfect crystal's. Glassy ones have 0.15 to 0.4 of it, and some lie between.", "The hybrid's gaps of these glasses can miss those of real films by about 2 eV either way. Silica's is 9.9 eV against a measured 8.9 (Afanas'ev and Stesmans, 2000)."], "quench_ps": 14.1, "partly_crystallised": true, "density_g_cm3": 5.474, "optical_permittivity_zz": 4.323, "gap_ev": {"r2scan": 4.366, "hse06": 5.433, "dielectric_dependent_pbe0": 6.022, "dielectric_dependent_pbe0_with_vibrations": 5.67}, "cations": {"La": {"anions_around": 7.667, "median_bond_angstrom": 2.516}, "Zr": {"anions_around": 6.417, "median_bond_angstrom": 2.135}}, "largest_force_left_ev_angstrom": 0.029, "structure_from_learned_potential": {"lattice_angstrom": [[10.588, 0.0, 0.0], [0.0, 10.588, 0.0], [0.0, 0.0, 10.588]], "sites_fractional": [["O", 0.2086, 0.6614, 0.1661], ["O", 0.2103, 0.4985, 0.6828], ["Zr", 0.3013, 0.9994, 0.3688], ["La", 0.6519, 0.1575, 0.9179], ["O", 0.5979, 0.4062, 0.5074], ["Zr", 0.0717, 0.884, 0.1737], ["Zr", 0.9355, 0.4023, 0.8848], ["O", 0.3698, 0.5469, 0.894], ["O", 0.4729, 0.5881, 0.1777], ["O", 0.1328, 0.0046, 0.53], ["O", 0.4678, 0.2348, 0.7867], ["O", 0.9987, 0.7536, 0.0622], ["O", 0.0425, 0.2426, 0.9077], ["O", 0.7544, 0.3625, 0.8968], ["O", 0.2776, 0.7867, 0.9169], ["La", 0.7346, 0.5475, 0.6224], ["O", 0.4802, 0.3347, 0.307], ["O", 0.9493, 0.2084, 0.3153], ["Zr", 0.5793, 0.806, 0.8167], ["Zr", 0.0342, 0.5638, 0.1062], ["Zr", 0.2875, 0.688, 0.3456], ["La", 0.9154, 0.7613, 0.8552], ["O", 0.9394, 0.5104, 0.7282], ["Zr", 0.3607, 0.6606, 0.0397], ["O", 0.2337, 0.9833, 0.1508], ["O", 0.27, 0.3184, 0.1901], ["O", 0.7158, 0.7493, 0.1625], ["O", 0.6702, 0.6556, 0.434], ["Zr", 0.2995, 0.993, 0.9469], ["Zr", 0.4292, 0.2118, 0.1415], ["O", 0.9491, 0.9235, 0.6918], ["Zr", 0.8558, 0.3816, 0.308], ["O", 0.0638, 0.2335, 0.6612], ["O", 0.9554, 0.0269, 0.1576], ["Zr", 0.5337, 0.5182, 0.351], ["Zr", 0.415, 0.0949, 0.6762], ["Zr", 0.0386, 0.0865, 0.7879], ["O", 0.6695, 0.909, 0.3551], ["Zr", 0.8196, 0.0498, 0.2941], ["O", 0.4217, 0.8427, 0.2891], ["O", 0.1136, 0.75, 0.7056], ["O", 0.293, 0.1834, 0.9975], ["O", 0.4445, 0.6668, 0.4548], ["Zr", 0.5443, 0.8238, 0.4824], ["Zr", 0.5697, 0.2266, 0.4451], ["O", 0.1558, 0.6611, 0.4844], ["O", 0.457, 0.1, 0.3066], ["O", 0.5556, 0.3072, 0.0495], ["O", 0.944, 0.5776, 0.2826], ["O", 0.8404, 0.1347, 0.7773], ["La", 0.2682, 0.338, 0.8339], ["O", 0.8701, 0.0642, 0.4953], ["Zr", 0.05, 0.8253, 0.5317], ["Zr", 0.0498, 0.5159, 0.5643], ["O", 0.5195, 0.7728, 0.0058], ["O", 0.6079, 0.1046, 0.5963], ["O", 0.8788, 0.4277, 0.491], ["O", 0.7191, 0.2207, 0.3312], ["O", 0.9524, 0.3815, 0.1332], ["O", 0.1132, 0.3675, 0.4534], ["O", 0.931, 0.8625, 0.3347], ["Zr", 0.2851, 0.3246, 0.3797], ["O", 0.7304, 0.9209, 0.8472], ["O", 0.7036, 0.4839, 0.2492], ["O", 0.9122, 0.685, 0.5361], ["O", 0.1189, 0.4808, 0.9586], ["Zr", 0.8115, 0.7114, 0.3189], ["La", 0.6621, 0.5255, 0.0289], ["La", 0.0936, 0.2009, 0.1234], ["O", 0.4447, 0.729, 0.6936], ["O", 0.1858, 0.1511, 0.3475], ["O", 0.0948, 0.9822, 0.9409], ["O", 0.8822, 0.5653, 0.9831], ["O", 0.4626, 0.9695, 0.816], ["O", 0.471, 0.0292, 0.057], ["O", 0.2444, 0.0865, 0.7733], ["Zr", 0.7744, 0.0071, 0.6546], ["Zr", 0.0422, 0.1696, 0.487], ["O", 0.3216, 0.5045, 0.3682], ["Zr", 0.5789, 0.8969, 0.1658], ["O", 0.6661, 0.8403, 0.6273], ["Zr", 0.2789, 0.6675, 0.7522], ["O", 0.3998, 0.9452, 0.527], ["O", 0.6992, 0.6537, 0.825], ["O", 0.7031, 0.0367, 0.139], ["O", 0.1709, 0.8502, 0.3494], ["O", 0.3753, 0.2175, 0.5216]]}, "structure_after_r2scan": {"lattice_angstrom": [[10.752, -0.073, -0.036], [-0.073, 10.397, -0.22], [-0.036, -0.22, 10.683]], "sites_fractional": [["O", 0.2104, 0.6408, 0.1809], ["O", 0.2131, 0.5022, 0.6969], ["Zr", 0.3103, 0.9931, 0.3363], ["La", 0.6604, 0.1712, 0.924], ["O", 0.609, 0.412, 0.5037], ["Zr", 0.0626, 0.8752, 0.1989], ["Zr", 0.9395, 0.3903, 0.8643], ["O", 0.365, 0.5523, 0.9132], ["O", 0.4824, 0.5761, 0.1739], ["O", 0.086, 0.0248, 0.5815], ["O", 0.4859, 0.2126, 0.7841], ["O", 0.0132, 0.7477, 0.0689], ["O", 0.0448, 0.2346, 0.9082], ["O", 0.7569, 0.3692, 0.8855], ["O", 0.2743, 0.7878, 0.9376], ["La", 0.7404, 0.5667, 0.6214], ["O", 0.4839, 0.3284, 0.3091], ["O", 0.9549, 0.2051, 0.3174], ["Zr", 0.5775, 0.8053, 0.8144], ["Zr", 0.0359, 0.5518, 0.1067], ["Zr", 0.2815, 0.682, 0.3587], ["La", 0.9455, 0.7473, 0.8585], ["O", 0.9413, 0.5288, 0.7352], ["Zr", 0.3648, 0.675, 0.0641], ["O", 0.2131, 0.9866, 0.1582], ["O", 0.2676, 0.2956, 0.2086], ["O", 0.7177, 0.7515, 0.1519], ["O", 0.6746, 0.6647, 0.4318], ["Zr", 0.2928, 0.9936, 0.9272], ["Zr", 0.4296, 0.2135, 0.1369], ["O", 0.9249, 0.9063, 0.7007], ["Zr", 0.858, 0.3831, 0.3073], ["O", 0.0395, 0.278, 0.6713], ["O", 0.9514, 0.0147, 0.1553], ["Zr", 0.5375, 0.523, 0.3476], ["Zr", 0.4125, 0.087, 0.6659], ["Zr", 0.0397, 0.0847, 0.7715], ["O", 0.6651, 0.9124, 0.3415], ["Zr", 0.8201, 0.0511, 0.2926], ["O", 0.4002, 0.8287, 0.2346], ["O", 0.1276, 0.761, 0.7124], ["O", 0.2905, 0.1845, 0.9984], ["O", 0.4543, 0.6917, 0.4309], ["Zr", 0.5592, 0.8454, 0.4804], ["Zr", 0.5776, 0.2286, 0.4426], ["O", 0.1567, 0.6536, 0.4937], ["O", 0.4694, 0.0877, 0.2904], ["O", 0.5456, 0.3197, 0.0487], ["O", 0.945, 0.5826, 0.2803], ["O", 0.8477, 0.1414, 0.7717], ["La", 0.2715, 0.3398, 0.8422], ["O", 0.8538, 0.0799, 0.4975], ["Zr", 0.0509, 0.8231, 0.5485], ["Zr", 0.0541, 0.5106, 0.5771], ["O", 0.5273, 0.7713, 0.0003], ["O", 0.5976, 0.0698, 0.5676], ["O", 0.8892, 0.422, 0.4908], ["O", 0.7238, 0.2274, 0.326], ["O", 0.9568, 0.3728, 0.1416], ["O", 0.1234, 0.3698, 0.4571], ["O", 0.9215, 0.8657, 0.3406], ["Zr", 0.291, 0.3172, 0.3929], ["O", 0.6792, 0.9665, 0.8296], ["O", 0.712, 0.4953, 0.2491], ["O", 0.9219, 0.6816, 0.5457], ["O", 0.1141, 0.4709, 0.9529], ["Zr", 0.8037, 0.7072, 0.3058], ["La", 0.6658, 0.5384, 0.0236], ["La", 0.0897, 0.1897, 0.1179], ["O", 0.4571, 0.6929, 0.7035], ["O", 0.1902, 0.1344, 0.3871], ["O", 0.0979, 0.9781, 0.9121], ["O", 0.8902, 0.5554, 0.9837], ["O", 0.4189, 0.9368, 0.7887], ["O", 0.4663, 0.0295, 0.0418], ["O", 0.2454, 0.1098, 0.7633], ["Zr", 0.7698, 0.009, 0.6562], ["Zr", 0.0294, 0.1879, 0.4969], ["O", 0.3367, 0.502, 0.3849], ["Zr", 0.5745, 0.9058, 0.1537], ["O", 0.6676, 0.8265, 0.6284], ["Zr", 0.2899, 0.6679, 0.77], ["O", 0.3886, 0.9365, 0.5024], ["O", 0.7138, 0.6716, 0.8296], ["O", 0.7029, 0.0433, 0.135], ["O", 0.1667, 0.8528, 0.3695], ["O", 0.3949, 0.2242, 0.5253]]}, "run_times": ["r²SCAN and HSE06 on the channel in our DFT code, 2 runs (3 to 12 atoms): 24 to 45 s each on 16 vCPUs (AMD EPYC, Intel Xeon).", "melt, quench and vibrations of the glass with PET-MAD, 6 runs (87 atoms): 1,608 to 2,473 s each on 4 vCPUs (AMD EPYC).", "r²SCAN relaxation of the glass in our DFT code, 6 runs (87 atoms): 138 to 310 s each on 16 vCPUs (AMD EPYC, Intel Xeon).", "levels of the glass in our DFT code, once with HSE06 and twice with dielectric-dependent PBE0, 6 runs (87 atoms): 218 to 367 s each on 16 vCPUs (AMD EPYC, Intel Xeon).", "melt and quench of the film with PET-MAD, 16 runs (128 atoms): 1,091 to 3,009 s each on 4 vCPUs (AMD EPYC, Intel Xeon).", "relaxation of the sheet on the film with PET-MAD and D3, 16 runs (164 atoms): 235 to 775 s each on 4 vCPUs (AMD EPYC, Intel Xeon).", "r²SCAN+rVV10 relaxation of the stack in our DFT code, 16 runs (164 atoms): 88 to 210 s each on 16 vCPUs (AMD EPYC, Intel Xeon)."]}